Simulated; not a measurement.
{"formula": "Ga3AlSb4", "space_group": "P-43m", "property": "point defect", "of": {"defect": "Cr on Ga's site"}, "method": {"name": "HSE06 supercell at one k-point, with the atoms held where r²SCAN+rVV10 left them after a search in PBEsol, and corrected for its size", "program": "VASP 6.6.1, with our DFT code for the band gap and the permittivities, and pydefect 0.10.1 for the correction", "known_error": "Twelve levels of V to Ni in five semiconductors, none an oxide or halide, lay 0.2 eV too near the valence band on average and up to 0.75."}, "notes": ["Charges from +3 to −3 were calculated, in a supercell of 48 atoms whose images lie 10.6 Å apart. There, at one mean-value k-point, away from Γ, VASP relaxed 34 defect structures with PBEsol, and then, with r²SCAN+rVV10, the best at each charge that the defect held. A relaxation stops, often at its first step in the second functional, once it is predicted to gain under 4 meV more in the first or 8 meV in the second, and that gain is counted. One that runs out of steps may have up to 50 meV left. The size correction (after Kumagai and Oba) uses a static permittivity of 14.8.", "Only the nearest neighbours are listed, so longer bonds may be left out.", "The remaining notes are on the crystal's structure and ground state.", "Without spin–orbit coupling, a narrow gap in r²SCAN+rVV10 of a compound of Sb, Te, Hg or Tl can be too wide as well as too narrow.", "With spin–orbit coupling a gap in r²SCAN+rVV10 is usually too narrow, so it needn't be nearer the real one than the gap without."], "caution": "Some of these results are doubtful; see the notes after them.", "values": {"host_band_gap_eV": 1.06, "stable_charges": [0, -1, -2], "transition_levels": [{"charges": "0/-1", "above_valence_band_eV": 0.23, "below_conduction_band_eV": 0.84}, {"charges": "-1/-2", "above_valence_band_eV": 0.99, "below_conduction_band_eV": 0.08}]}, "structure": {"cell": {"a": 6.119}, "sites": [["Ga", "3c", 0, 0.5, 0.5], ["Al", "1a", 0, 0, 0], ["Sb", "4e", 0.2507, 0.2507, 0.2507]], "relaxed_in": "r²SCAN+rVV10", "starting_structure": "an ordered model of a disordered alloy, made by putting other elements into a structure from the Materials Project or the Crystallography Open Database and relaxing it with the learned potential PET-OMat"}, "ground_state": {"method": "r²SCAN+rVV10", "program": "our DFT code", "energy_above_hull_meV_per_atom": 2, "magnetic_order": "none"}, "notes_on_the_results": {"notes": ["VASP then ran HSE06 on four of the defect's structures and on the perfect cell, with the atoms held. Those are the states that were stable in r²SCAN or might become so, and the hybrid hasn't tested any other charge. The valence-band top is the perfect cell's highest level, moved by r²SCAN's step from its k-point to the true top, and the gap of 1.1 eV is HSE06's by our DFT code. These values leave out spin–orbit coupling, which narrows the ground state's gap by 0.22 eV.", "As the Fermi level rises through the gap, the defect's charge goes from 0 to −1, then −2. (0/−1) lies 0.23 eV above the valence-band top and 0.84 eV below the conduction-band bottom. (−1/−2) lies 0.99 eV above the valence-band top and 0.08 eV below the conduction-band bottom. No positive state was found to be stable in the gap (though the crossing (+1/0) lies only 0.26 eV inside the valence band).", "Counting from the valence-band top, the study from r²SCAN+rVV10's energies, in the same gap, has (0/−1) at 0.33 eV; (−1/−2) at 0.86 eV.", "At a charge of 0, with three unpaired electrons and 84% of the atoms' spin on one Cr, it has 4 Sb at 2.66 Å, where Ga had 4 Sb at 2.65 Å. At a charge of −1, with four unpaired electrons and 91% of the atoms' spin on one Cr, it has 4 Sb at 2.67 Å, where Ga had 4 Sb at 2.65 Å. At a charge of −2, with five unpaired electrons and 90% of the atoms' spin on one Cr, it has 4 Sb at 2.66 Å, where Ga had 4 Sb at 2.65 Å.", "Where Cr has a partly filled d or f shell, its levels are less sure, since its structures and spins are r²SCAN's, and a hybrid too can misplace such a shell. That near the conduction-band bottom, and at so high a charge, (−1/−2) may not lie in the gap at all, given the error of the correction for the cell's size."]}, "run_times": {"this_property": ["Our DFT code, r²SCAN single point, 2 runs (8 atoms): 6 s (54 k-points) and 10 s (256 k-points) on 4 vCPUs (AMD EPYC).", "Our DFT code, r²SCAN single point with band energies, 3 runs (8 atoms, 5×5×5 k-mesh): from 6 s (bands at 4 k-points) to 12 s (bands at 36 k-points) on 4 vCPUs (AMD EPYC), summing to 27 s.", "Our DFT code, HSE06 single point with band energies (8 atoms, 5×5×5 k-mesh, bands at 2 k-points): 44 s on 16 vCPUs (AMD EPYC).", "Our DFT code, r²SCAN DFPT Γ-point phonons, permittivity and Born charges with their ground state (8 atoms, 256 k-points, 256-point k-mesh for the density and further k-points of its own for the field's response): 49 s on 16 vCPUs (AMD EPYC).", "pydefect, finite-size charge corrections, 38 runs: 2 to 4 s each on 4 vCPUs, summing to 81 s.", "Its runs, timed or not, include those on the perfect crystal, and the semilocal search for the defect's structures."]}}